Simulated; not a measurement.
{"formula": "FeSbS", "space_group": "P2_1/c", "property": "Seebeck coefficient against doping and temperature", "of": {"carriers": "holes"}, "method": {"name": "Boltzmann equation at a constant relaxation time, on HSE06's bands with spin–orbit coupling, as our own script fitted them to its levels and r²SCAN's", "program": "The DFT code and BoltzTraP2 26.3.1", "known_error": "In our tests on 16 doped crystals with gaps under 1 eV in r²SCAN, it missed 66 measured coefficients by 20 μV/K in the median, and nine in ten by under 70."}, "notes": ["BoltzTraP2 interpolated the bands from 783 k-points that symmetry leaves distinct, and misses further points near the edges by about 2 meV.", "Each mass is that of one parabolic band with as many holes and the same conductivity or Seebeck coefficient. Those are of the holes alone, and count the undoped crystal's own among them.", "The values without an axis are for grains of all orientations side by side. In so low a symmetry the axes are the conductivity's principal ones, which are found anew at each doping and temperature.", "While one sign of carrier conducts, the coefficient depends on how the relaxation time changes with energy, and not on its length. The second set of values has scattering in proportion to the density of states, which in doped crystals missed measurements by more, nearly always falling short, and sometimes had the wrong sign.", "The highest power factor is sought among the dopings of 10¹⁷ to 10²¹ per cm³ that give the coefficient the carriers' own sign, and leave the Fermi level within 0.5 eV of the gap.", "Doping only moves the Fermi level in the static crystal's bands, which is crude at 10²¹ per cm³. Phonon drag and polarons are left out, and whether the crystal can be so doped or so heated isn't calculated."], "caution": "Some of these results are doubtful; see the notes after them.", "values": {"seebeck_coefficient_microvolt_per_K": null}, "structure": {"cell": {"a": 6.018, "b": 5.908, "c": 5.996, "beta": 112.19}, "sites": [["Fe", "4e", 0.1986, 0.0169, 0.1972], ["Sb", "4e", 0.3527, 0.6319, 0.1305], ["S", "4e", 0.1415, 0.137, 0.8288]], "relaxed_in": "r²SCAN", "starting_structure": "a measured one from the Crystallography Open Database"}, "ground_state": {"method": "r²SCAN", "program": "dft", "energy_above_hull_meV_per_atom": 114, "magnetic_order": "none"}, "notes_on_the_results": {"notes": ["The fit to HSE06's levels misses by more than our check allows. So the figures are only a guide, and aren't counted as this crystal's values.", "The bands are r²SCAN's, corrected by a fit to HSE06's own levels at 64 k-points. Near the edges the fit misses a point that is left out of it by about 50 meV, on average.", "The bands have a gap of 1.24 eV, against a gap of 0.84 eV in r²SCAN with spin–orbit coupling.", "Within 0.3 eV of their top, the valence bands have maxima at the zone-boundary point k = (0.5, 0.5, −0.5) (one valley), at a point near k = (0.37, 0, −0.4) (2 valleys, 0.09 eV lower) and at a point near k = (0.35, 0, 0.31) (2 valleys, 0.16 eV lower). Here k is in the reciprocal axes of the conventional cell. Near the valence band's top the fit misses one of HSE06's own levels by 100 meV, so a valley there may be only the fit's, and the holes' masses and coefficients may be well off. Valleys with a barrier of under 15 meV between them count as one.", "The undoped crystal's own electrons and holes change the coefficient by 10 μV/K or more up to 10¹⁸ per cm³ at 900 K, and the second set's often at heavier doping and lower temperature too. Those values hang on the gap, and on giving electrons and holes the same relaxation time.", "The undoped values hang on the gap, and the coefficient above all on the assumption that electrons and holes have the same relaxation time. At 300 and 600 K the gap is too wide for the sums to give them.", "The remaining notes are on the crystal's structure and ground state.", "Without spin–orbit coupling, a narrow gap in r²SCAN of a compound of Sb, Te, Hg or Tl can be too wide as well as too narrow."]}, "run_times": {"this_property": ["r²SCAN+SOC single point with band energies, 12 runs (12 atoms, 96 k-points): from 14 s (bands at 10 k-points) to 38 s (bands at 97 k-points) on 16 vCPUs (AMD EPYC), summing to 6.1 min.", "Gaussian-process model of a hybrid's correction to the bands, 5 runs: 4 to 8 s each on 4 vCPUs (AMD EPYC), summing to 31 s.", "HSE06+SOC single point with band energies, 5 runs (12 atoms, 3×3×3 k-mesh, light settings): from 2.2 min (bands at 9 k-points) to 2.8 min (bands at 12 k-points) on 16 vCPUs (AMD EPYC), summing to 12 min.", "BoltzTraP2, band interpolation and Boltzmann transport (12 atoms, 12 bands, 783 irreducible k-points): 34 s on 4 vCPUs (AMD EPYC).", "BoltzTraP2, band interpolation and search for valleys (12 atoms, 12 bands, 783 irreducible k-points): 23 s on 4 vCPUs (AMD EPYC).", "Together these used 5.0 vCPU-hours."]}}